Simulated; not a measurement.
{"formula": "NdFe4Sb12", "space_group": "Im-3", "property": "Mössbauer parameters", "of": {"nucleus": "121Sb"}, "method": {"name": "r²SCAN", "program": "our DFT code", "known_error": "In our tests its isomer shifts missed 16 measured ones by 0.5 mm/s on average, and its quadrupole couplings missed 83 measured ones of various elements, three of them Sb's, by 10% in the median."}, "notes": ["The parameters are for atoms at rest. Velocities are for the γ ray of 37.13 keV. The coupling is eQVzz, for the ground level's tabulated quadrupole moment Q of −543 mb (Stone, IAEA, INDC(NDS)-0833, 2021).", "The hyperfine field rests on the calculated magnetic order, leaves out its orbital and dipolar parts, and isn't given as a value. At Sb in Pd₂MnSb it was 15% too large (Phys. Rev. C 13, OSTI 7362589).", "The isomer shift is against InSb, from the density at the nucleus by a straight line that is fitted to the measured shifts of 16 sites. In our tests that line put InSb itself at +0.47 mm/s, and not at zero. How well it ranks similar crystals hasn't been tested. Any hyperfine field from the 4f moments of Nd is left out.", "Spin–orbit coupling is left out, which can move the gradients at and beside Sb. In our tests it moved some heavy elements' by next to nothing, and Bi's in Bi₂Se₃ by over half.", "The gradients are those of the magnetic state, whose order, uneven filling of the orbitals or slight distortion can give a site a gradient or an asymmetry that the structure's symmetry forbids.", "The remaining notes are on the crystal's structure and ground state.", "Nd is calculated as trivalent, with its 4f electrons held in the core, so their moment and levels are left out. Its PAW file is pslibrary's, regenerated with an added f projector that was set by agreement with VASP.", "r²SCAN puts the magnetic metals Cr, Fe and Co too low in energy beside many of their compounds, so one that has been made can seem unstable, most of all where that element is among its competing phases.", "r²SCAN can give a metal moments that are too large, or that the real one lacks, and can choose the wrong order."], "structure": {"cell": {"a": 9.175}, "sites": [["Nd", "2a", 0, 0, 0], ["Fe", "8c", 0.25, 0.25, 0.25], ["Sb", "24g", 0, 0.1606, 0.3354]], "relaxed_in": "r²SCAN", "starting_structure": "a calculated one from the Materials Project"}, "values": {"sites": {"Sb": {"isomer_shift_mm_per_s": -0.62, "quadrupole_coupling_mm_per_s": 7.71, "Vzz_1e21_V_per_m2": -17.6, "asymmetry": 0.45, "Vzz_axis": "along ⟨100⟩", "contact_hyperfine_field_T": null}}}, "ground_state": {"method": "r²SCAN", "program": "our DFT code", "energy_above_hull_meV_per_atom": 63, "magnetic_order_without_4f_moments": "antiferromagnetic"}, "notes_on_the_results": {"notes": ["At Sb the calculation gives a contact hyperfine field of zero.", "By Löwdin's projections, Sb's valence shell holds 1.70 s and 3.35 p electrons, of which the p orbital along the axis of Vzz holds 1.21 electrons, and the two across it 1.07 each on average. These counts move charge from anions to cations, so they compare only between sites with like neighbours, and to about 0.03 electron. In our tests an imbalance of under 0.2 electron followed the gradient poorly. In a few test crystals an s electron was worth about −19 mm/s of shift, and a p electron +1."]}, "run_times": {"this_property": ["Our DFT code, r²SCAN single point with electric field gradients, 2 runs (34 atoms, spin-polarised): 54 s (128 k-points) and 67 s (5×5×5 k-mesh) on 16 vCPUs (AMD EPYC).", "Our DFT code, r²SCAN single point (34 atoms, 128 k-points, spin-polarised): 1.7 min on 16 vCPUs (AMD EPYC).", "Together these used 59 vCPU-minutes."]}}